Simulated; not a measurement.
{"formula": "Ba2Pd3SnSb4", "space_group": "P-4m2", "property": "plasma frequency and Fermi velocity", "method": {"name": "r²SCAN+rVV10", "program": "The DFT code and BoltzTraP2 26.3.1", "known_error": "In our tests on 28 metals, its plasma frequencies missed the measured ones by 13% in the median and were mostly too high, most of all in the magnets Fe and FeSn, at 1.7 and 2.6 times the measured."}, "notes": ["BoltzTraP2 interpolated the bands from 3570 irreducible k-points. The sums over the Fermi surface are at 300 K, without spin–orbit coupling. The plasma frequency is Drude's, unscreened. All electrons are taken to have one mean free path λ, which isn't calculated. Correlations that make electrons heavier are left out."], "structure": {"cell": {"a": 4.859, "c": 10.897}, "sites": [["Ba", "2g", 0, 0.5, 0.257], ["Pd", "1a", 0, 0, 0], ["Pd", "2g", 0, 0.5, 0.6121], ["Sn", "1b", 0.5, 0.5, 0], ["Sb", "1c", 0.5, 0.5, 0.5], ["Sb", "1d", 0, 0, 0.5], ["Sb", "2g", 0, 0.5, 0.8574]], "relaxed_in": "r²SCAN+rVV10", "starting_structure": "a calculated one from the Alexandria database"}, "values": {"plasma_frequency_eV": 3.12, "rms_fermi_velocity_1e5_m_per_s": 5.55, "resistivity_times_mean_free_path_1e-16_ohm_m2": 30.2, "lowest_plasma_frequency_eV": 1.5, "highest_plasma_frequency_eV": 3.67, "resistivity_times_mean_free_path_along_best_axis_1e-16_ohm_m2": 22.4, "resistivity_times_mean_free_path_along_worst_axis_1e-16_ohm_m2": 101}, "ground_state": {"method": "r²SCAN+rVV10", "program": "dft", "energy_above_hull_meV_per_atom": 84, "magnetic_order": "none"}, "notes_on_the_results": {"notes": ["The plasma frequency is 3.67 eV in the ab plane and 1.50 along c, with a root mean square of 3.12. On their own k-mesh, these sums have 0.31 states per eV and atom at the Fermi level.", "The resistivity times λ is 22.4 × 10⁻¹⁶ Ω m² in the ab plane and 101 along c, with a harmonic mean of 30.2."]}, "run_times": {"this_property": ["r²SCAN+rVV10 single point with band energies, 13 runs (10 atoms, 192 k-points): from 10 s (bands at 40 k-points) to 53 s (bands at 1,350 k-points) on 16 vCPUs, summing to 7.2 min.", "BoltzTraP2, band interpolation and Boltzmann transport, 5 runs (10 atoms, 6 bands): from 4 s (40 irreducible k-points) to 17 s (1,350 irreducible k-points) on 4 vCPUs (AMD EPYC), summing to 36 s.", "BoltzTraP2, band interpolation and Boltzmann transport (10 atoms, 6 bands, 3,570 irreducible k-points): 59 s on 32 vCPUs (AMD EPYC).", "Together these used 2.5 vCPU-hours."]}}